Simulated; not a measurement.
{"formula": "YCoIn5", "space_group": "P4/mmm", "property": "surface energy and work function", "of": {"face": "(0 0 1)", "terminations": ["2 In, with Co at 1.43 Å beneath it as cut", "YIn, with 2 In at 2.29 Å beneath it as cut"]}, "method": {"name": "r²SCAN on a slab", "program": "dft", "known_error": "In our r²SCAN tests, work functions were 0.2 eV too low on average and up to 0.7 (37 faces of 16 crystals), and five elements' mean surface energies within 21% of measurement; compounds' are untested."}, "notes": ["The surface stress is rough: in our test on one face of a metal, it went from 0.8 to 1.9 N/m with the mesh and the thickness.", "The cut breaks 19.4 In–In (3.23 Å) and 19.4 Y–In (3.23 Å) bonds per nm², for the two new faces together.", "The slab's two sides differ, so its energy and stress are their means, and any pair of numbers is in the order of the terminations.", "The slab is bare and stoichiometric. A learned potential (PET-OMat) chose its cut and starting positions, from which r²SCAN relaxed it, with its middle held. A reconstruction may have been missed, and no other thickness was tried.", "The remaining notes are on the crystal's structure and ground state.", "r²SCAN puts the magnetic metals Cr, Fe and Co too low in energy beside many of their compounds, so one that has been made can seem unstable, most of all where that element is among its competing phases."], "values": {"mean_surface_energy_J_per_m2": 0.9, "work_function_eV": [4.02, 3.53], "mean_tensile_surface_stress_averaged_over_directions_N_per_m": 1.7, "outer_atoms_move_out_from_slab_middle_A": [{"In": 0.07}, {"Y": -0.12, "In": -0.01}]}, "structure": {"cell": {"a": 4.545, "c": 7.454}, "sites": [["Y", "1a", 0, 0, 0], ["Co", "1b", 0, 0, 0.5], ["In", "1c", 0.5, 0.5, 0], ["In", "4i", 0, 0.5, 0.3078]], "relaxed_in": "r²SCAN", "starting_structure": "a calculated one from the Materials Project", "slab": {"atoms": 14, "thickness_A": 14.9, "surface_cell": {"a": 4.54, "b": 4.54, "gamma": 90.0}}}, "ground_state": {"method": "r²SCAN", "program": "dft", "energy_above_hull_meV_per_atom": 1, "magnetic_order": "none"}, "run_times": {"this_property": ["The learned potential PET-OMat, first guess at the structure, which DFT may not use (7 atoms): 8 s on 4 vCPUs (Intel Xeon).", "The learned potential PET-OMat, screening and relaxations of candidate slabs, 3 runs (at most 112 atoms): from 40 s (1 face) to 3.7 min (13 faces) on 16 vCPUs (Intel Xeon), summing to 5.0 min.", "r²SCAN relaxation in a fixed cell, 4 runs (cell with vacuum): from 12 s (14 atoms, 64 k-points, 4 steps) to 82 s (42 atoms, 24 k-points, 5 steps) on 16 vCPUs (AMD EPYC), summing to 2.8 min.", "r²SCAN single point, 4 runs: from 26 s (14 atoms, 720 k-points) to 73 s (42 atoms, 48 k-points, cell with vacuum) on 16 vCPUs (AMD EPYC), summing to 3.1 min.", "r²SCAN single point, 4 runs: from 27 s (7 atoms, 1,296 k-points) to 45 s (14 atoms, 144 k-points, cell with vacuum) on 4 vCPUs (AMD EPYC), summing to 2.6 min.", "Together these used 3.1 vCPU-hours.", "These runs were for 4 cuts of its faces together."]}}